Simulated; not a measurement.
{"material": "amorphous SiO₂/largely crystalline HfO₂ with an oxide layer of 75% Ga and 25% C", "family": "dipole layers between amorphous silica and largely crystalline hafnia", "design": {"dopant": "C", "codopant": "Ga", "share": 75}, "added_cations_1e14_per_cm2": {"C": 1.81, "Ga": 5.44}, "method": "Learned potentials made this structure. NEP89 quenched the two films, and PET-MAD relaxed them, and then, with every mass set to 25 u, melted the middle of the stack at 5000 K, held it at 3200 K for 4.5 ps, cooled it to 1400 K in 9 ps and then to 100 K, and relaxed it. r²SCAN at 500 eV (PAW, Γ point, dipole correction) then relaxed it for up to 12 steps, towards 0.12 eV/Å. Atoms tagged 0 stayed where the potentials put them, and those tagged 2 moved as one body. The undoped stacks' and crystalline oxides' values were calculated beforehand in the DFT code, with the same PAW files. A threshold shift is the vacuum step of a blank, which is the same stack with a layer of HfO₂, less this stack's. In trials with C alone, no chain of bonds joined the silica to the hafnia in 12 of 16 cells. The shift of such a cell is that of two separate faces with the oxide between them, and not of a bonded gate stack. About half of the carbon was free CO₂.", "check_against_measurements": "This method missed its check: for six elements, differences between mean shifts were 0.32 V off, where 0.25 was allowed and predicting no change gives 0.44. That supports a large change's direction, and not its size. The other quantities are unchecked. No measured shift was compared for C. No measured shift was compared for Ga.", "limits": "There is no silicon channel, gate metal or fixed charge, and the layer was put at the interface by hand. The potentials have no explicit long-range electrostatics. PET-MAD's energies favour large dipoles more than r²SCAN's do, so it probably exaggerates differences between layers. The slab's free faces can set its gap. The melt's height is fixed by an assumed volume for each oxide, which the added thickness mostly repeats.", "note": "This is one small glass. Its step scatters from glass to glass by 0.6 to 1.2 V, depending on the layer, so only the mean of many is a prediction. A state's shares are as the DFT code divides it among the atoms, and another division would give other shares.", "zero_of_the_shifts": "The blank only adds HfO₂ to HfO₂, which should shift nothing, yet its vacuum step lies 0.26 ± 0.05 V from that of the stack with no layer, for an unknown cause. So the zero of these shifts is unsure by about that much, and those from the blank were mostly more negative than the measured ones.", "threshold_shift_of_all_cells_V": {"mean": 0.051, "standard_error": 0.082, "cells": 126, "mean_from_the_stack_with_no_layer": 0.314}, "r2SCAN": {"vacuum_step_hafnia_less_silica_eV": -2.501, "slab_gap_eV": 3.641, "highest_filled_state_shares": {"O": 0.96, "Si": 0.03, "Hf": 0.0, "Ga": 0.01, "C": 0.0}, "lowest_empty_state_shares": {"O": 0.4, "Si": 0.0, "Hf": 0.6, "Ga": 0.0, "C": 0.0}, "threshold_shift_V": 1.149, "largest_force_left_eV_per_angstrom": 1.876, "dopants": {"C": {"effective_coordination_number": 2.97, "oxygen_bond_angstrom": 1.293, "share_of_its_oxygens_on_Si": 0.0, "share_of_its_oxygens_on_Hf": 0.17}, "Ga": {"effective_coordination_number": 4.0, "oxygen_bond_angstrom": 1.863, "share_of_its_oxygens_on_Si": 0.21, "share_of_its_oxygens_on_Hf": 0.42}}, "Si_O_Si_bridges": 46, "oxygens_on_one_Si": 4, "O_O_bonds": 0}, "structure_from_the_learned_potentials": {"cell_angstrom": [10.5, 10.5, 29.0], "elements": "O O O O Si O O Si O Si O Si O O O O O Si Si O O Si Si Si O Si O O O Si O O O Si Si O O O Si O Si O O Si O Si O O Si O O O O O Si O O O O O O Si O Si Si O O O Si O O Si O O Hf O O O O O Hf O Hf Hf O O O Hf Hf O Hf Hf O O Hf Hf O O O O O O O O O Hf O O Hf Hf O O O O O O O Hf O O O Hf Hf Hf O Hf Hf O O O Hf O O O Hf O O O Hf O Hf O Hf O O Ga O O O Ga Ga O Ga O Ga O O Ga C C O O O O O", "tags": "111010101100111010101010011111110101000001110000000000011001110011110001112212122212112122222111111122121221212212112121112111222212211221112122111111111111111111111", "positions_angstrom": [[2.121, 5.944, 11.838], [0.637, 8.911, 10.227], [9.901, 2.372, 12.345], [5.884, 2.443, 5.59], [0.611, 2.572, 11.309], [0.564, 1.267, 5.505], [6.798, 2.104, 11.874], [8.22, 1.629, 8.39], [8.591, 6.042, 9.577], [4.748, 4.828, 10.192], [4.979, 0.571, 7.355], [3.121, 4.092, 7.772], [6.496, 9.805, 11.711], [0.651, 1.66, 9.931], [10.03, 6.104, 11.686], [8.508, 2.124, 5.35], [9.04, 9.419, 11.71], [9.2, 8.319, 5.967], [1.482, 7.99, 9.15], [8.0, 7.351, 5.361], [5.661, 0.964, 9.879], [5.835, 0.018, 8.608], [7.669, 8.722, 11.243], [1.862, 1.843, 8.867], [3.276, 1.653, 5.721], [4.436, 7.683, 9.187], [8.302, 2.31, 9.859], [3.498, 4.851, 9.14], [7.984, 4.466, 11.604], [0.861, 5.626, 10.863], [6.154, 4.034, 9.918], [1.012, 6.449, 9.451], [7.012, 6.582, 7.638], [8.501, 5.943, 11.212], [3.934, 6.487, 6.259], [2.998, 8.191, 9.718], [9.583, 1.3, 7.586], [5.411, 6.386, 5.565], [4.66, 1.943, 6.539], [0.157, 7.94, 5.318], [6.974, 6.236, 6.037], [0.713, 0.138, 12.415], [3.177, 1.968, 9.824], [7.306, 3.229, 10.794], [1.915, 0.639, 7.775], [9.534, 1.0, 5.983], [1.792, 3.168, 7.904], [2.84, 7.321, 5.4], [8.152, 7.243, 8.598], [7.395, 0.229, 8.202], [2.162, 9.77, 5.514], [4.149, 7.168, 7.701], [7.429, 4.682, 5.718], [3.195, 5.057, 6.484], [1.643, 8.293, 5.897], [4.406, 1.224, 12.07], [5.04, 6.485, 10.176], [9.048, 9.944, 5.716], [7.467, 2.858, 7.632], [7.621, 7.185, 11.849], [4.174, 3.895, 11.426], [5.872, 0.822, 11.473], [4.41, 3.12, 7.629], [1.981, 0.748, 6.13], [3.474, 2.401, 11.383], [0.648, 4.061, 10.605], [5.351, 9.017, 8.994], [2.046, 2.493, 12.121], [7.337, 3.072, 6.024], [9.196, 7.953, 7.57], [1.437, 8.235, 7.494], [0.17, 9.272, 11.781], [5.806, 6.109, 17.792], [0.541, 8.681, 19.931], [2.291, 0.545, 23.254], [0.538, 6.944, 23.679], [4.124, 3.843, 16.403], [2.294, 9.792, 21.67], [9.303, 0.944, 18.031], [5.792, 9.799, 21.667], [9.29, 0.546, 23.252], [5.791, 7.272, 21.868], [9.319, 10.023, 19.565], [5.791, 0.549, 23.251], [4.057, 3.414, 19.921], [0.428, 7.803, 16.119], [5.791, 2.022, 21.861], [7.609, 2.104, 18.457], [7.542, 8.386, 22.15], [7.542, 4.503, 23.624], [5.791, 5.798, 23.255], [0.543, 3.131, 22.152], [4.042, 4.503, 23.627], [0.543, 3.413, 20.023], [7.563, 7.493, 18.192], [0.52, 2.11, 18.42], [5.797, 8.643, 18.045], [0.534, 5.955, 19.6], [4.034, 5.967, 19.659], [7.543, 5.996, 19.678], [0.541, 4.501, 23.624], [9.292, 7.267, 21.858], [0.568, 0.702, 19.842], [7.544, 6.946, 23.677], [7.549, 8.667, 19.949], [7.542, 3.136, 22.15], [2.291, 7.264, 21.864], [0.513, 8.17, 12.945], [4.04, 8.384, 22.154], [9.297, 4.824, 19.507], [7.542, 9.754, 23.625], [0.54, 9.751, 23.621], [7.562, 3.429, 20.04], [2.291, 2.014, 21.863], [9.272, 8.682, 18.049], [4.074, 8.672, 19.973], [4.039, 6.944, 23.682], [5.832, 4.867, 19.597], [9.292, 2.017, 21.863], [7.245, 4.629, 15.627], [4.049, 0.707, 19.755], [2.248, 4.85, 19.555], [4.041, 3.135, 22.152], [4.068, 7.447, 18.22], [1.346, 3.454, 15.53], [2.312, 10.046, 19.538], [2.291, 5.795, 23.256], [5.791, 4.55, 21.669], [4.041, 1.694, 23.678], [4.043, 9.753, 23.628], [4.035, 2.172, 18.299], [7.54, 1.696, 23.676], [9.289, 9.795, 21.667], [2.155, 3.502, 18.054], [5.784, 10.065, 19.531], [9.292, 4.544, 21.666], [0.541, 1.693, 23.682], [8.114, 7.513, 15.916], [0.574, 7.483, 18.067], [5.812, 1.052, 17.991], [9.291, 5.797, 23.25], [9.307, 3.402, 18.089], [0.542, 8.381, 22.15], [2.294, 4.543, 21.671], [2.611, 6.036, 14.916], [9.515, 8.723, 15.477], [9.213, 6.078, 17.782], [2.353, 8.614, 18.086], [9.335, 10.338, 14.776], [1.91, 7.105, 13.154], [8.65, 5.702, 15.95], [7.543, 0.688, 19.862], [10.071, 1.031, 13.602], [2.296, 6.048, 17.716], [2.483, 4.685, 16.365], [3.314, 7.926, 14.086], [7.723, 8.433, 9.637], [5.749, 4.646, 16.543], [0.081, 3.617, 15.246], [3.372, 7.112, 15.073], [9.881, 2.609, 14.998], [10.16, 4.852, 15.278], [6.016, 3.514, 18.083], [2.301, 1.022, 17.985], [4.095, 7.299, 16.074]]}, "structure_after_r2SCAN": {"cell_angstrom": [10.5, 10.5, 29.0], "elements": "O O O O Si O O Si O Si O Si O O O O O Si Si O O Si Si Si O Si O O O Si O O O Si Si O O O Si O Si O O Si O Si O O Si O O O O O Si O O O O O O Si O Si Si O O O Si O O Si O O Hf O O O O O Hf O Hf Hf O O O Hf Hf O Hf Hf O O Hf Hf O O O O O O O O O Hf O O Hf Hf O O O O O O O Hf O O O Hf Hf Hf O Hf Hf O O O Hf O O O Hf O O O Hf O Hf O Hf O O Ga O O O Ga Ga O Ga O Ga O O Ga C C O O O O O", "tags": "111010101100111010101010011111110101000001110000000000011001110011110001112212122212112122222111111122121221212212112121112111222212211221112122111111111111111111111", "positions_angstrom": [[2.083, 6.039, 11.92], [0.61, 9.032, 10.018], [9.859, 2.39, 12.216], [5.884, 2.443, 5.59], [0.573, 2.709, 11.213], [0.564, 1.267, 5.505], [6.751, 2.158, 11.869], [8.22, 1.629, 8.39], [8.6, 6.061, 9.599], [4.733, 4.838, 10.185], [4.979, 0.571, 7.355], [3.121, 4.092, 7.772], [6.567, 9.872, 11.714], [0.606, 1.783, 9.864], [9.983, 6.197, 11.783], [8.508, 2.124, 5.35], [9.128, 9.4, 11.688], [9.2, 8.319, 5.967], [1.499, 8.017, 9.113], [8.0, 7.351, 5.361], [5.635, 0.964, 9.882], [5.835, 0.018, 8.608], [7.71, 8.762, 11.232], [1.862, 1.843, 8.867], [3.276, 1.653, 5.721], [4.434, 7.691, 9.185], [8.278, 2.316, 9.862], [3.475, 4.848, 9.148], [7.954, 4.501, 11.593], [0.838, 5.752, 10.954], [6.134, 4.045, 9.891], [0.979, 6.534, 9.528], [7.012, 6.582, 7.638], [8.474, 5.985, 11.23], [3.934, 6.487, 6.259], [2.998, 8.2, 9.726], [9.583, 1.3, 7.586], [5.411, 6.386, 5.565], [4.66, 1.943, 6.539], [0.157, 7.94, 5.318], [6.974, 6.236, 6.037], [0.924, 0.226, 12.07], [3.157, 1.95, 9.844], [7.286, 3.257, 10.776], [1.915, 0.639, 7.775], [9.534, 1.0, 5.983], [1.792, 3.168, 7.904], [2.84, 7.321, 5.4], [8.152, 7.243, 8.598], [7.395, 0.229, 8.202], [2.162, 9.77, 5.514], [4.149, 7.168, 7.701], [7.429, 4.682, 5.718], [3.195, 5.057, 6.484], [1.643, 8.293, 5.897], [4.38, 1.245, 12.078], [5.032, 6.488, 10.17], [9.048, 9.944, 5.716], [7.467, 2.858, 7.632], [7.584, 7.232, 11.85], [4.175, 3.906, 11.428], [5.86, 0.854, 11.472], [4.41, 3.12, 7.629], [1.981, 0.748, 6.13], [3.449, 2.424, 11.383], [0.595, 4.206, 10.598], [5.357, 9.017, 8.996], [2.0, 2.613, 12.081], [7.337, 3.072, 6.024], [9.196, 7.953, 7.57], [1.437, 8.235, 7.494], [0.256, 9.374, 11.562], [7.267, 6.12, 16.71], [2.056, 8.732, 18.854], [3.818, 0.633, 22.189], [2.065, 7.031, 22.613], [5.61, 3.802, 15.37], [3.821, 9.879, 20.605], [10.859, 1.011, 17.03], [7.318, 9.887, 20.602], [10.817, 0.634, 22.187], [7.318, 7.36, 20.802], [10.848, 10.077, 18.486], [7.318, 0.636, 22.186], [5.632, 3.487, 18.907], [1.693, 7.604, 14.925], [7.318, 2.11, 20.796], [9.141, 2.146, 17.384], [9.069, 8.473, 21.085], [9.068, 4.591, 22.558], [7.317, 5.886, 22.19], [2.069, 3.219, 21.087], [5.569, 4.59, 22.562], [2.064, 3.5, 18.964], [9.03, 7.512, 17.135], [2.073, 2.183, 17.338], [7.284, 8.672, 16.99], [2.033, 6.057, 18.568], [5.544, 6.051, 18.587], [9.025, 6.045, 18.62], [2.068, 4.589, 22.558], [10.818, 7.355, 20.792], [2.12, 0.764, 18.769], [9.071, 7.033, 22.612], [9.074, 8.736, 18.876], [9.069, 3.223, 21.084], [3.818, 7.352, 20.799], [0.754, 8.34, 12.771], [5.567, 8.471, 21.089], [10.797, 4.871, 18.469], [9.068, 9.841, 22.56], [2.066, 9.838, 22.556], [9.078, 3.482, 18.975], [3.818, 2.102, 20.798], [10.804, 8.702, 16.959], [5.554, 8.737, 18.879], [5.566, 7.032, 22.617], [7.318, 4.908, 18.529], [10.819, 2.105, 20.798], [8.763, 4.52, 14.65], [5.568, 0.766, 18.718], [3.762, 4.951, 18.547], [5.567, 3.222, 21.087], [5.557, 7.497, 17.106], [2.638, 3.363, 15.004], [3.832, 10.098, 18.439], [3.817, 5.882, 22.191], [7.317, 4.638, 20.604], [5.567, 1.782, 22.613], [5.569, 9.84, 22.562], [5.578, 2.224, 17.274], [9.067, 1.784, 22.611], [10.815, 9.882, 20.602], [3.787, 3.548, 17.136], [7.3, 10.122, 18.455], [10.819, 4.632, 20.601], [2.068, 1.78, 22.616], [9.359, 7.406, 15.043], [2.048, 7.486, 17.027], [7.333, 1.085, 16.944], [10.818, 5.885, 22.185], [10.828, 3.463, 17.072], [2.069, 8.468, 21.084], [3.82, 4.631, 20.606], [3.991, 5.949, 14.058], [10.621, 8.7, 14.542], [10.737, 6.091, 16.759], [3.808, 8.652, 16.96], [10.007, 10.36, 14.552], [2.239, 7.258, 13.232], [10.092, 5.665, 14.965], [9.064, 0.744, 18.791], [10.506, 1.13, 13.373], [3.772, 6.099, 16.699], [3.98, 4.643, 15.42], [4.054, 8.031, 13.375], [7.743, 8.452, 9.634], [7.217, 4.637, 15.46], [1.421, 3.572, 14.564], [4.579, 7.133, 14.132], [11.175, 2.55, 14.613], [11.594, 4.803, 14.25], [7.512, 3.545, 17.034], [3.85, 1.068, 16.916], [5.54, 7.32, 14.94]]}, "run_times": ["melt and quench of 2 cells with the learned potential PET-MAD, 64 runs (165 atoms): 2,053 to 5,381 s each on 4 vCPUs (AMD EPYC, Intel Xeon).", "r²SCAN relaxation, 126 runs (165 atoms): 139 to 1,157 s each on 16 vCPUs (AMD EPYC, Intel Xeon).", "HSE06 single point, 4 runs (165 atoms): 400 to 751 s each on 16 vCPUs (AMD EPYC, Intel Xeon)."]}